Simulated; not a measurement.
{"formula": "Sc3Pd4Cu", "space_group": "R-3m", "property": "orbital make-up of the electronic states", "method": {"name": "r²SCAN, with Löwdin's projections of the states", "program": "our DFT code", "known_error": "In our tests on 61 crystals, our DFT code and VASP agreed within 0.05 eV on a centre and 1 point on a share nine times in ten, but another choice of orbitals often changes a share by 10 to 60% of itself, and typically moves a centre by 0.1 eV, or by 0.3 for an early metal's d and 0.7 for a metal's p."}, "notes": ["Our DFT code projects the states on free atoms' orbitals, made orthogonal by Löwdin's method, and our own script averages over energy, so counts and shares are approximate.", "A shell's centre is the mean energy of the middle 80% of its filled states, over all its element's atoms, and its marks are the means around their 10% and 90% points. Its count includes its share of the bonds, so a formally empty shell has one too.", "Energies are from the Fermi level, and states are counted down to −12 eV, or −17 for Sc 3d. A shell may have gaps between its marks, so its centre is a mean and needn't be a level. Weight in a distant band can pull a mark far out, and the centre too.", "Densities of states are of both spins, and are converged to about 5%, except beside narrow peaks and in dips. Those at the Fermi level are averaged over about 0.1 eV, so beside a steep edge they take in its tail.", "The rest of the states lies in shells that aren't named, such as most elements' outer s, or in no orbital, as between the atoms. Most metals' empty p shells aren't projected on, so their neighbours' counts and shares take in part of that weight.", "The d shell of Sc is wide enough to take in part of the neighbours' states, so its weight in the filled states and at the Fermi level can be too high."], "structure": {"cell": {"a": 4.556, "c": 22.16}, "sites": [["Sc", "3a", 0, 0, 0], ["Sc", "6c", 0, 0, 0.2412], ["Pd", "6c", 0, 0, 0.121], ["Pd", "6c", 0, 0, 0.3755], ["Cu", "3b", 0, 0, 0.5]], "relaxed_in": "r²SCAN", "starting_structure": "a calculated one from the Alexandria database"}, "values": {"filled_shells": {"Sc 3d": {"electrons_per_atom": 1.7, "centre_eV": -2.71, "lower_mark_eV": -4.8, "upper_mark_eV": -0.3}, "Pd 4d": {"electrons_per_atom": 9.3, "centre_eV": -3.67, "lower_mark_eV": -4.7, "upper_mark_eV": -2.3}, "Cu 3d": {"electrons_per_atom": 9.8, "centre_eV": -2.53, "lower_mark_eV": -4.0, "upper_mark_eV": -1.9}}, "states_at_the_fermi_level_per_eV_per_atom": 0.61, "mean_states_per_eV_per_atom_in_ranges_from_the_fermi_level": {"−1.5 to 0 eV": 0.4, "−0.3 to 0 eV": 0.56, "0 to 0.3 eV": 0.61, "0 to 1.5 eV": 0.79}, "shares_at_the_fermi_level_percent": {"Sc 3d": 51, "Pd 4d": 15, "Cu 3d": 3, "the rest": 31}, "states_at_the_fermi_level_per_eV_per_atom_of_its_element": {"Sc 3d": 0.83, "Pd 4d": 0.19, "Cu 3d": 0.13}}, "ground_state": {"method": "r²SCAN", "program": "our DFT code", "energy_above_hull_meV_per_atom": 52, "magnetic_order": "none"}, "notes_on_the_results": {"notes": ["Within 1.5 eV of the Fermi level the density of states, per eV and atom and averaged over about 0.1 eV, is highest (1.13) at +1.35 eV. Within 1.5 eV of the Fermi level it is lowest (0.27) at −1.25 eV."]}, "run_times": {"this_property": ["Our DFT code, r²SCAN single point with density of states (8 atoms, 9×9×9 k-mesh, 17×17×17 k-mesh for the density of states): 26 s on 16 vCPUs (AMD EPYC)."]}}